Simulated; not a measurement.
{"formula": "Ba4Ta2O9", "space_group": "C2/c", "property": "orbital make-up of the electronic states", "method": {"name": "r²SCAN, with Löwdin's projections of the states", "program": "our DFT code", "known_error": "In our tests on 61 crystals, our DFT code and VASP agreed within 0.05 eV on a centre and 1 point on a share nine times in ten, but another choice of orbitals often changes a share by 10 to 60% of itself, and typically moves a centre by 0.1 eV, or by 0.3 for an early metal's d and 0.7 for a metal's p."}, "notes": ["Our DFT code projects the states on free atoms' orbitals, made orthogonal by Löwdin's method, and our own script averages over energy, so counts and shares are approximate.", "A shell's centre is the mean energy of the middle 80% of its filled states, over all its element's atoms, and its marks are the means around their 10% and 90% points. Its count includes its share of the bonds, so a formally empty shell has one too.", "What a shell has below the lowest energy that is counted, as in the 2s bands of N, O and F, is left out, so its count can be short.", "Energies are from the valence-band top, and states are counted down to −12 eV, or −17 for Ba 5p. A shell may have gaps between its marks, so its centre is a mean and needn't be a level. Weight in a distant band can pull a mark far out, and the centre too.", "The shares of the highest filled and the lowest empty state are means over any states that are degenerate with them. Those within 0.3 eV can differ, since a flatter band nearby can outweigh that state.", "The rest of the states lies in shells that aren't named, such as most elements' outer s, or in no orbital, as between the atoms. Most metals' empty p shells aren't projected on, so their neighbours' counts and shares take in part of that weight.", "The empty d shell of Ba is projected on for the shares, and not for the counts.", "The d shell of Ba is wide enough to take in part of the neighbours' states, so its weight in the filled states can be too high.", "These states are calculated without spin–orbit coupling, which would split Ba 5p and Ta 5d.", "The remaining notes are on the crystal's structure and ground state.", "In a wide-gap oxide of Ti, V, Nb, Ta, Mo or W, the gap in r²SCAN is typically 0 to 15% below the measured edge of absorption, by our tests."], "caution": "The crystal's structure or ground state is in some doubt; see the notes after the results.", "structure": {"cell": {"a": 10.234, "b": 6.029, "c": 16.181, "beta": 90.51}, "sites": [["Ba", "4a", 0, 0, 0], ["Ba", "4e", 0, 0.0138, 0.25], ["Ba", "8f", 0.165, 0.4864, 0.614], ["Ta", "8f", 0.1683, 0.487, 0.831], ["O", "4e", 0, 0.4774, 0.25], ["O", "8f", 0.0697, 0.2537, 0.8805], ["O", "8f", 0.1136, 0.2889, 0.4041], ["O", "8f", 0.173, 0.0782, 0.1131], ["O", "8f", 0.241, 0.2208, 0.7435]], "relaxed_in": "r²SCAN", "starting_structure": "a calculated one from the Materials Project"}, "values": {"filled_shells": {"Ba 5p": {"electrons_per_atom": 5.9, "centre_eV": -10.58, "lower_mark_eV": -11.2, "upper_mark_eV": -9.2}, "Ta 5d": {"electrons_per_atom": 2.5, "centre_eV": -3.04, "lower_mark_eV": -4.3, "upper_mark_eV": -2.2}, "O 2p": {"electrons_per_atom": 5.1, "centre_eV": -1.7, "lower_mark_eV": -3.6, "upper_mark_eV": -0.4}}, "shares_within_0.3_eV_of_the_valence_band_top_percent": {"O 2p": 95, "Ba 5d": 2, "the rest": 3}, "shares_within_0.3_eV_of_the_conduction_band_bottom_percent": {"Ta 5d": 51, "Ba 5d": 36, "O 2p": 8, "the rest": 6}, "shares_of_the_highest_filled_state_percent": {"O 2p": 95, "Ba 5d": 2, "Ta 5d": 1, "the rest": 3}, "shares_of_the_lowest_empty_state_percent": {"Ba 5d": 49, "Ta 5d": 44, "O 2p": 6, "the rest": 2}}, "ground_state": {"method": "r²SCAN", "program": "our DFT code", "energy_above_hull_meV_per_atom": 20, "magnetic_order": "none"}, "notes_on_the_results": {"notes": ["The highest energy at which Ba 5p holds most of the states is −9.94 eV, and the next band begins 5.80 eV above that.", "The remaining notes are on the crystal's structure and ground state.", "The crystal's relaxation began in space group P2_1/c with 60 atoms in the primitive cell, and ended within 0.03 Å of the higher symmetry of space group C2/c.", "The crystal lies 20 meV per atom above another structure of this formula, one from the Materials Project in space group P6_3/m."]}, "run_times": {"this_property": ["Our DFT code, r²SCAN single point with density of states, 2 runs (30 atoms, 75 k-points, 484-point k-mesh for the density of states): 2.4 to 2.7 min each on 16 vCPUs (Intel Xeon).", "Of these, the runs added for the analysis of the shells (methods run: r²SCAN) used 38 vCPU-minutes.", "Of these, the runs added for the analysis of the band edges (methods run: r²SCAN) used 44 vCPU-minutes.", "A calculation may also rest on runs that weren't added for it."]}}